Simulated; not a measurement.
{"series": "Capture at the (+2/+1) level of defects on a site of O in crystalline InGaZnO₄, with Ga and Zn ordered in rows", "what_changes": "the atom that is put in", "about": "These values are gathered from the members' own records, and the series may have further members that aren't given here. A pair of members is compared in the methods that have both. The methods disagree on it if two put it in opposite orders, each by more than any stated margin, and it's otherwise too close to tell if one is within that margin. Signs are counted likewise. A percentage is null where the mean size is within the margin. Agreement between methods doesn't show that they're right.", "quantities": [{"quantity": "the level above the valence band, in eV", "methods_and_checks": ["DFT, in supercells of 120 to 224 sites, with the screened hybrid HSE06, r²SCAN with 1/ε∞ of exact exchange (DD-r²SCAN), the middle-range hybrid HISS and plain r²SCAN. Each has its own band edges and its own curves, along the line between the two charges' minima. A small v is a vacancy. HSE06's levels passed their lab check, missing 55 measured ones, mostly in Si, Ge and GaN, by 0.13 eV on average (10% of the gap), while HISS's and r²SCAN's failed it. HSE06's differences within a host missed by 0.14 eV, nearly their own mean size, its only three in oxides were about 0.4 eV too shallow, and no gate oxide or silicon nitride was checked."], "members": [{"member": "P_O", "note": "It lies on site 3 of O's 4 kinds (2 Ga and 2 Zn at a mean 2.03 Å in the crystal). +2 is never the stable charge.", "HSE06": 1.27, "DD-r²SCAN": 1.85, "HISS": 1.77}, {"member": "Se_O", "note": "It lies on site 3 of O's 4 kinds (2 Ga and 2 Zn at a mean 2.03 Å in the crystal). +1 is never the stable charge. Its own record has further notes.", "HSE06": 1.38, "DD-r²SCAN": 1.81, "HISS": 1.93}]}, {"quantity": "the mean of the two charges' relaxation energies, in eV", "methods_and_checks": ["DFT, in supercells of 120 to 224 sites, with the screened hybrid HSE06, r²SCAN with 1/ε∞ of exact exchange (DD-r²SCAN), the middle-range hybrid HISS and plain r²SCAN. Each has its own band edges and its own curves, along the line between the two charges' minima. A small v is a vacancy. These missed their lab check: 20 in HSE06, mostly in GaN, were too large by 0.17 eV on average (53% of their mean), as an offset and not a factor, though changes within a host were good to 28%."], "members": [{"member": "P_O", "note": "It lies on site 3 of O's 4 kinds (2 Ga and 2 Zn at a mean 2.03 Å in the crystal). +2 is never the stable charge.", "HSE06": 0.98, "DD-r²SCAN": 1.04, "HISS": 1.09}, {"member": "Se_O", "note": "It lies on site 3 of O's 4 kinds (2 Ga and 2 Zn at a mean 2.03 Å in the crystal). +1 is never the stable charge. Its own record has further notes. HSE06's, DD-r²SCAN's, HISS's and r²SCAN's rest on an extended curve.", "HSE06": 2.15, "DD-r²SCAN": 2.37, "HISS": 2.58, "r²SCAN": 1.67}], "agreement": {"margin": 0.03, "all methods": {"on_each_member's_sign": {"agree": 2, "disagree": 0}, "on_each_pair's_order": {"agree": 1, "disagree": 0}}, "DD-r²SCAN against HSE06": {"on_each_member's_sign": {"agree": 2, "disagree": 0}, "on_each_pair's_order": {"agree": 1, "disagree": 0}, "mean_absolute_difference_as_percent_of_the_mean_size": 8.9, "mean_absolute_difference_in_changes_between_members_as_percent_of_their_mean_size": 13.7}, "HISS against HSE06": {"on_each_member's_sign": {"agree": 2, "disagree": 0}, "on_each_pair's_order": {"agree": 1, "disagree": 0}, "mean_difference": 0.27, "mean_absolute_difference_as_percent_of_the_mean_size": 17.3, "mean_absolute_difference_in_changes_between_members_as_percent_of_their_mean_size": 27.4}}}, {"quantity": "the classical barrier to capturing an electron, in eV, where the level is in the gap and the curves give one under 2.5", "methods_and_checks": ["DFT, in supercells of 120 to 224 sites, with the screened hybrid HSE06, r²SCAN with 1/ε∞ of exact exchange (DD-r²SCAN), the middle-range hybrid HISS and plain r²SCAN. Each has its own band edges and its own curves, along the line between the two charges' minima. A small v is a vacancy. These missed their lab check: half of 16 in HSE06 were 0.12 to 2.3 eV where the measured activation energy is under 0.09, so a high one doesn't show that the real capture is slow."], "members": [{"member": "P_O", "note": "It lies on site 3 of O's 4 kinds (2 Ga and 2 Zn at a mean 2.03 Å in the crystal). +2 is never the stable charge."}, {"member": "Se_O", "note": "It lies on site 3 of O's 4 kinds (2 Ga and 2 Zn at a mean 2.03 Å in the crystal). +1 is never the stable charge. Its own record has further notes. HSE06's, DD-r²SCAN's and HISS's rest on an extended curve.", "DD-r²SCAN": 0.07}]}, {"quantity": "the classical barrier to capturing a hole, in eV, where the level is in the gap and the curves give one under 2.5", "methods_and_checks": ["DFT, in supercells of 120 to 224 sites, with the screened hybrid HSE06, r²SCAN with 1/ε∞ of exact exchange (DD-r²SCAN), the middle-range hybrid HISS and plain r²SCAN. Each has its own band edges and its own curves, along the line between the two charges' minima. A small v is a vacancy. These missed their lab check: half of 16 in HSE06 were 0.12 to 2.3 eV where the measured activation energy is under 0.09, so a high one doesn't show that the real capture is slow."], "members": [{"member": "P_O", "note": "It lies on site 3 of O's 4 kinds (2 Ga and 2 Zn at a mean 2.03 Å in the crystal). +2 is never the stable charge.", "HSE06": 0.04}, {"member": "Se_O", "note": "It lies on site 3 of O's 4 kinds (2 Ga and 2 Zn at a mean 2.03 Å in the crystal). +1 is never the stable charge. Its own record has further notes. r²SCAN's rests on an extended curve.", "DD-r²SCAN": 0.01, "HISS": 0.06}]}]}